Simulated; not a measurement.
{"material": "ScAu on ZnO(0001)", "family": "contacts to zinc oxide and gallium oxide", "design": {"semiconductor": "ZnO", "face": "(0001)", "contact": "ScAu"}, "name": "ScAu on ZnO(0001)", "semiconductor": "ZnO", "semiconductor_face": "(0001)", "contact": "ScAu", "contact_structure": "relaxed from COD 1510291", "contact_space_group": "Pm-3m", "spin": "none, so any magnetic order is left out", "terminating_element": null, "segregated_element": null, "method": "Periodic cells of alternating semiconductor and contact, each with two interfaces and its own orientation of the contact, which takes the strain. The learned potential PET-MAD chose each cell's endings and arrangement. Our DFT code then relaxed all but the semiconductor's middle in r²SCAN (PAW, 480 eV). A barrier joins r²SCAN's Fermi level to the bulk's HSE06 band edges through the electrostatic potential in that middle, with spin–orbit coupling in the valence edge. It is the named face's, and the interface energy is the mean of that face's and the opposite one's. The interface energy is against the bulk semiconductor and the strained contact, whose strain energy is the learned potential's, at the chemical potentials given, which are in the middle of any range that is left free, and against the pure element for any added atoms. That with no reservoir has each cell at the potentials that favour it least, of those that the two crystals allow. A relaxation has settled once its forces are under 0.12 eV/Å and the next step promises under 0.03 eV, or once they are under 0.35 eV/Å and two steps have gained under 0.03 eV.", "check_against_measurements": {"summary": "This method failed its comparison with measurements on such contacts. Against published electron barriers of 28 contacts on ZnO and β-Ga₂O₃, it was 0.57 eV off (root mean square), and 0.28 eV too low on average. The difference between two contacts was 0.75 eV off, which is worse than the 0.25 eV of predicting none, as it makes barriers vary with the metal far more than measured ones do. Compounds and interface energies are unchecked. That comparison came before the search was made to favour stoichiometric faces, and a rerun of most of its cases was still worse than predicting none. The calculated gaps of ZnO and β-Ga₂O₃ are only 2.50 and 4.19 eV, against a measured 3.35 (as quoted in Allen's thesis, University of Canterbury, 2008) and 4.88 (as quoted by Mock et al., Physical Review B 96, 245205, 2017), so hole barriers are probably too low. So these values are this method's, and aren't known to be a real contact's.", "properties": {}}, "notes": ["on this polar face the barrier is rough, as the potential's slope in the semiconductor's middle is followed in a straight line to the face", "every interface is clean and at 0 K; the search lets the outer 3 to 4 Å of each crystal mix, which for a reactive metal can take up most or all of the contact, as that may be only 11 Å thick", "the search is short and can miss the lowest arrangement, and the barriers have no image lowering or band bending", "the k-mesh is shifted to leave out the zone's centre, so states at a band's very edge aren't sampled; a negative barrier means that the Fermi level lies in the band, and its size is rough", "VASP supplied the band edges' small steps from the k-mesh to the true extrema, and the spin–orbit shift", "in choosing the cells, any more or less O than a stoichiometric face has was priced at whichever end of the semiconductor's range of chemical potentials favours it least", "the search could add or remove outer atoms, so the element that meets the contact needn't be the one that usually ends this face"], "caution": "Some of these results are doubtful; see the notes after them.", "electron_barrier_eV": -0.8, "hole_barrier_eV": 3.3, "hse06_band_gap_eV": 2.5, "interface_energy_J_per_m2": -3.18, "interface_energy_with_no_reservoir_J_per_m2": -1.34, "values_are": "means over the cells", "cells_without_a_result": 0, "barrier_standard_error_eV": 0.26, "barrier_standard_error_is": "from these cells' scatter", "chemical_potentials_against_the_elements_eV": {"Zn": -1.64, "O": -1.64, "Sc": -0.88, "Au": -0.88}, "cells": [{"contact_face": "(110)", "contact_strains_percent": [4.7, -6.2], "area_angstrom2": 63.6, "formula": "Au22O63Sc28Zn60", "electron_barrier_eV": -1.06, "hole_barrier_eV": 3.56, "interface_energy_J_per_m2": -2.76, "rough_electron_barrier_at_the_opposite_face_eV": 0.19, "depth_of_the_deepest_atom_whose_bonding_differs_from_the_bulks_angstrom": 5.3, "k_mesh": [6, 2, 1], "largest_force_eV_per_angstrom": 0.086, "relaxation_settled": true, "thickest_mixed_layer_angstrom": 3.7, "contact_atoms": 50, "contact_atoms_over_3.6_angstrom_from_the_semiconductors": 18, "structure_from_the_learned_potential": {"lattice_angstrom": [[0.0, 5.61, 0.0], [-11.336, -2.805, 0.0], [5.359, 0.639, 38.519]], "species": ["Au", "Au", "Au", "Au", "Sc", "Sc", "Sc", "Sc", "Au", "O", "O", "Sc", "Au", "O", "Sc", "Sc", "Sc", "Sc", "O", "Zn", "O", "O", "O", "Sc", "Zn", "Zn", "Zn", "Zn", "Zn", "Zn", "O", "O", "O", "O", "O", "O", "O", "Zn", "Zn", "Zn", "Zn", "Zn", "Zn", "Zn", "O", "O", "O", "O", "O", "O", "O", "Zn", "Zn", "Zn", "Zn", "Zn", "Zn", "Zn", "O", "O", "O", "O", "O", "O", "O", "Zn", "Zn", "Zn", "Zn", "Zn", "Zn", "Zn", "O", "O", "O", "O", "O", "O", "O", "Zn", "Zn", "Zn", "Zn", "Zn", "Zn", "Zn", "O", "O", "O", "O", "O", "O", "O", "Zn", "Zn", "Zn", "Zn", "Zn", "Zn", "Zn", "O", "O", "O", "O", "O", "O", "O", "Zn", "Zn", "Zn", "Zn", "Zn", "Zn", "Zn", "Zn", "Zn", "Zn", "Zn", "O", "O", "O", "Zn", "Zn", "O", "O", "Zn", "O", "Zn", "Sc", "Zn", "O", "O", "O", "O", "O", "O", "Sc", "Sc", "Sc", "O", "O", "Sc", "Zn", "Sc", "Au", "Au", "Au", "Au", "Zn", "Sc", "Sc", "Sc", "Au", "Sc", "Au", "Au", "Au", "Sc", "Au", "Sc", "Au", "Sc", "Au", "Sc", "Au", "Sc", "Au", "Sc", "Au", "Sc", "Au", "Sc", "Au"], "cartesian_positions_angstrom": [[-2.722, -0.004, -16.007], [-5.159, 3.84, -16.125], [-8.254, 0.784, -15.152], [-10.763, -0.673, -15.444], [-7.954, -1.861, -15.84], [-5.572, 1.018, -15.668], [-2.351, 2.872, -15.387], [-10.558, 1.96, -14.309], [-1.206, 0.808, -13.716], [-5.17, 0.952, -13.685], [-3.005, 3.182, -13.456], [-3.822, -0.565, -13.529], [-7.943, 2.977, -13.29], [-10.752, 1.072, -12.455], [-9.86, -0.781, -12.506], [-4.61, 2.355, -12.304], [-6.702, 0.049, -12.397], [-1.416, 3.409, -12.136], [-5.216, 4.263, -12.174], [-2.137, 0.526, -11.406], [-8.467, 0.27, -11.273], [-5.743, 1.234, -11.126], [-10.099, -1.856, -10.809], [-9.786, 1.806, -10.56], [-4.049, 4.695, -10.276], [-8.17, -1.358, -10.106], [-0.387, 1.826, -9.959], [-2.938, 2.284, -9.95], [-6.821, 2.34, -10.036], [-1.413, 4.525, -9.72], [-9.719, 1.829, -8.446], [-4.818, -0.907, -8.379], [-6.494, 1.891, -8.154], [-8.126, -0.92, -8.183], [-3.241, 1.896, -8.066], [-11.327, -0.985, -8.036], [-1.6, 4.651, -7.822], [-6.443, -0.009, -7.631], [-4.889, 2.873, -7.548], [-9.706, 0.028, -7.54], [-3.296, 0.015, -7.477], [-8.146, 2.798, -7.525], [-11.225, 2.758, -7.454], [-1.604, 2.733, -7.334], [-9.699, 0.012, -5.582], [-6.476, -0.002, -5.631], [-8.108, 2.805, -5.577], [-3.27, 0.01, -5.516], [-4.882, 2.826, -5.574], [0.04, -0.005, -5.514], [-1.615, 2.79, -5.412], [0.041, 1.866, -4.882], [-8.077, -0.93, -4.917], [-9.693, 1.854, -4.874], [-4.889, -0.929, -4.893], [-6.483, 1.853, -4.922], [-1.624, 4.702, -4.901], [-3.284, 1.88, -4.884], [0.0, 1.87, -2.929], [-8.097, -0.935, -2.929], [-9.716, 1.87, -2.929], [-4.858, -0.935, -2.929], [-6.478, 1.87, -2.929], [-1.619, 4.675, -2.929], [-3.239, 1.87, -2.929], [-9.716, 0.0, -2.296], [-6.478, 0.0, -2.296], [-8.097, 2.805, -2.296], [-3.239, 0.0, -2.296], [-4.858, 2.805, -2.296], [0.0, 0.0, -2.296], [-1.619, 2.805, -2.296], [-9.716, 0.0, -0.316], [-6.478, 0.0, -0.316], [-8.097, 2.805, -0.316], [-3.239, 0.0, -0.316], [-4.858, 2.805, -0.316], [0.0, 0.0, -0.316], [-1.619, 2.805, -0.316], [0.0, 1.87, 0.316], [-8.097, -0.935, 0.316], [-9.716, 1.87, 0.316], [-4.858, -0.935, 0.316], [-6.478, 1.87, 0.316], [-1.619, 4.675, 0.316], [-3.239, 1.87, 0.316], [0.0, 1.87, 2.296], [-8.097, -0.935, 2.296], [-9.716, 1.87, 2.296], [-4.858, -0.935, 2.296], [-6.478, 1.87, 2.296], [-1.619, 4.675, 2.296], [-3.239, 1.87, 2.296], [-9.716, 0.0, 2.929], [-6.478, 0.0, 2.929], [-8.097, 2.805, 2.929], [-3.239, 0.0, 2.929], [-4.858, 2.805, 2.929], [0.0, 0.0, 2.929], [-1.619, 2.805, 2.929], [-9.688, 0.071, 4.923], [-6.512, 0.042, 4.919], [-8.167, 2.798, 4.946], [-3.223, -0.009, 4.948], [-4.898, 2.799, 4.923], [0.029, -0.048, 4.94], [-1.612, 2.782, 4.993], [0.112, 1.828, 5.425], [-8.108, -0.938, 5.506], [-9.717, 1.864, 5.815], [-4.92, -0.923, 5.411], [-6.556, 1.893, 5.552], [-1.583, 4.677, 5.495], [-3.298, 1.886, 5.489], [-8.286, 2.807, 8.071], [-1.734, 2.451, 7.45], [-3.304, 0.345, 7.552], [0.346, 5.553, 8.066], [-4.821, -0.868, 7.396], [-8.074, -0.916, 7.504], [-11.237, -0.987, 7.452], [-4.642, 2.805, 7.819], [-6.467, 0.045, 8.042], [-1.796, 4.523, 7.663], [-6.458, 2.002, 7.591], [-9.664, 0.188, 8.034], [-8.929, 2.665, 9.988], [-7.64, 1.29, 10.601], [-2.064, 4.281, 9.712], [-9.196, -1.479, 11.222], [-3.923, 3.21, 9.77], [-6.014, 0.281, 10.025], [-9.175, 0.058, 9.996], [-0.39, 5.527, 9.972], [-0.771, 2.899, 10.228], [-3.09, 0.268, 10.44], [-4.543, 1.578, 10.77], [-5.132, 4.395, 10.983], [-10.41, 1.356, 10.887], [-8.524, 1.648, 12.624], [-6.214, 2.77, 11.209], [-1.275, 1.293, 11.192], [-8.257, -0.37, 13.367], [-6.744, 2.449, 13.146], [-5.667, -0.124, 13.498], [-3.452, 2.572, 13.15], [-10.818, -0.947, 13.22], [-0.674, 4.641, 13.107], [-3.124, -0.223, 13.306], [-6.9, -1.244, 15.78], [-9.649, 2.307, 14.494], [-4.301, 1.247, 15.69], [-1.602, 0.25, 15.568], [-1.335, 2.973, 15.111], [-7.087, 1.522, 15.86], [-4.095, 3.994, 15.544], [-9.609, -0.371, 15.722], [-2.76, -0.923, 17.829], [-3.121, 1.849, 18.311], [-0.127, 1.242, 17.629], [0.064, 4.048, 17.416], [-5.886, 2.715, 18.249], [-5.595, -0.085, 18.204], [-8.509, 0.262, 18.244], [-8.871, -2.588, 17.452], [-0.93, 3.164, 20.014], [-1.388, 0.367, 20.24], [-9.803, 2.761, 20.11], [-9.538, -0.105, 20.739], [-4.183, 1.308, 20.846], [-3.869, 4.077, 20.243], [-6.634, -1.186, 20.855], [-7.1, 1.625, 20.598]]}, "structure_relaxed_in_r2scan": {"lattice_angstrom": [[0.0, 5.61, 0.0], [-11.336, -2.805, 0.0], [5.332, 0.594, 38.453]], "species": ["Au", "Au", "Au", "Au", "Sc", "Sc", "Sc", "Sc", "Au", "O", "O", "Sc", "Au", "O", "Sc", "Sc", "Sc", "Sc", "O", "Zn", "O", "O", "O", "Sc", "Zn", "Zn", "Zn", "Zn", "Zn", "Zn", "O", "O", "O", "O", "O", "O", "O", "Zn", "Zn", "Zn", "Zn", "Zn", "Zn", "Zn", "O", "O", "O", "O", "O", "O", "O", "Zn", "Zn", "Zn", "Zn", "Zn", "Zn", "Zn", "O", "O", "O", "O", "O", "O", "O", "Zn", "Zn", "Zn", "Zn", "Zn", "Zn", "Zn", "O", "O", "O", "O", "O", "O", "O", "Zn", "Zn", "Zn", "Zn", "Zn", "Zn", "Zn", "O", "O", "O", "O", "O", "O", "O", "Zn", "Zn", "Zn", "Zn", "Zn", "Zn", "Zn", "O", "O", "O", "O", "O", "O", "O", "Zn", "Zn", "Zn", "Zn", "Zn", "Zn", "Zn", "Zn", "Zn", "Zn", "Zn", "O", "O", "O", "Zn", "Zn", "O", "O", "Zn", "O", "Zn", "Sc", "Zn", "O", "O", "O", "O", "O", "O", "Sc", "Sc", "Sc", "O", "O", "Sc", "Zn", "Sc", "Au", "Au", "Au", "Au", "Zn", "Sc", "Sc", "Sc", "Au", "Sc", "Au", "Au", "Au", "Sc", "Au", "Sc", "Au", "Sc", "Au", "Sc", "Au", "Sc", "Au", "Sc", "Au", "Sc", "Au", "Sc", "Au"], "cartesian_positions_angstrom": [[-2.7, -0.062, -15.969], [-5.149, 3.819, -16.064], [-8.235, 0.827, -15.117], [-10.748, -0.671, -15.417], [-7.942, -1.822, -15.787], [-5.532, 1.012, -15.622], [-2.379, 2.821, -15.346], [-10.596, 1.936, -14.321], [-1.19, 0.807, -13.676], [-5.161, 0.925, -13.657], [-3.006, 3.164, -13.404], [-3.809, -0.577, -13.482], [-7.941, 2.976, -13.246], [-10.75, 1.1, -12.466], [-9.846, -0.766, -12.505], [-4.639, 2.355, -12.282], [-6.701, 0.034, -12.38], [-1.402, 3.368, -12.156], [-5.176, 4.29, -12.072], [-2.148, 0.498, -11.373], [-8.476, 0.289, -11.251], [-5.786, 1.254, -11.103], [-10.091, -1.838, -10.798], [-9.842, 1.805, -10.578], [-4.005, 4.69, -10.312], [-8.21, -1.338, -10.089], [-0.427, 1.766, -9.97], [-2.988, 2.253, -9.945], [-6.852, 2.36, -10.024], [-1.348, 4.463, -9.734], [-9.736, 1.829, -8.448], [-4.796, -0.908, -8.409], [-6.485, 1.89, -8.137], [-8.131, -0.906, -8.158], [-3.238, 1.895, -8.052], [-11.331, -0.99, -8.04], [-1.597, 4.638, -7.839], [-6.428, -0.013, -7.655], [-4.882, 2.879, -7.561], [-9.724, 0.036, -7.546], [-3.28, 0.005, -7.493], [-8.144, 2.8, -7.549], [-11.236, 2.759, -7.458], [-1.598, 2.729, -7.334], [-9.702, 0.013, -5.574], [-6.47, -0.005, -5.636], [-8.112, 2.802, -5.588], [-3.266, 0.005, -5.526], [-4.88, 2.828, -5.58], [0.039, -0.013, -5.507], [-1.617, 2.784, -5.407], [0.041, 1.862, -4.886], [-8.074, -0.93, -4.931], [-9.69, 1.855, -4.877], [-4.885, -0.929, -4.898], [-6.482, 1.854, -4.937], [-1.625, 4.697, -4.905], [-3.286, 1.875, -4.892], [0.0, 1.87, -2.929], [-8.097, -0.935, -2.929], [-9.716, 1.87, -2.929], [-4.858, -0.935, -2.929], [-6.478, 1.87, -2.929], [-1.619, 4.675, -2.929], [-3.239, 1.87, -2.929], [-9.716, 0.0, -2.296], [-6.478, 0.0, -2.296], [-8.097, 2.805, -2.296], [-3.239, 0.0, -2.296], [-4.858, 2.805, -2.296], [0.0, 0.0, -2.296], [-1.619, 2.805, -2.296], [-9.716, 0.0, -0.316], [-6.478, 0.0, -0.316], [-8.097, 2.805, -0.316], [-3.239, 0.0, -0.316], [-4.858, 2.805, -0.316], [0.0, 0.0, -0.316], [-1.619, 2.805, -0.316], [0.0, 1.87, 0.316], [-8.097, -0.935, 0.316], [-9.716, 1.87, 0.316], [-4.858, -0.935, 0.316], [-6.478, 1.87, 0.316], [-1.619, 4.675, 0.316], [-3.239, 1.87, 0.316], [0.0, 1.87, 2.296], [-8.097, -0.935, 2.296], [-9.716, 1.87, 2.296], [-4.858, -0.935, 2.296], [-6.478, 1.87, 2.296], [-1.619, 4.675, 2.296], [-3.239, 1.87, 2.296], [-9.716, 0.0, 2.929], [-6.478, 0.0, 2.929], [-8.097, 2.805, 2.929], [-3.239, 0.0, 2.929], [-4.858, 2.805, 2.929], [0.0, 0.0, 2.929], [-1.619, 2.805, 2.929], [-9.694, 0.042, 4.916], [-6.506, 0.056, 4.911], [-8.195, 2.794, 4.953], [-3.19, 0.008, 4.937], [-4.877, 2.817, 4.935], [-0.001, -0.08, 4.937], [-1.594, 2.766, 4.961], [0.094, 1.803, 5.433], [-8.096, -0.94, 5.509], [-9.742, 1.833, 5.764], [-4.887, -0.882, 5.405], [-6.552, 1.917, 5.551], [-1.604, 4.633, 5.587], [-3.255, 1.897, 5.514], [-8.203, 2.949, 8.24], [-1.559, 2.29, 7.726], [-3.291, 0.478, 7.635], [0.347, 5.397, 8.006], [-4.79, -0.741, 7.394], [-8.05, -0.859, 7.495], [-11.084, -1.122, 7.432], [-4.794, 2.938, 7.815], [-6.449, 0.119, 8.059], [-1.813, 4.378, 7.638], [-6.56, 2.052, 7.577], [-9.667, 0.189, 8.032], [-8.924, 2.661, 10.024], [-7.672, 1.252, 10.724], [-2.143, 4.25, 9.668], [-9.225, -1.471, 11.242], [-4.019, 3.261, 9.642], [-6.056, 0.301, 10.012], [-9.175, 0.063, 9.967], [-0.446, 5.471, 9.901], [-0.812, 2.812, 10.016], [-3.164, 0.265, 10.335], [-4.559, 1.65, 10.699], [-5.114, 4.458, 11.003], [-10.529, 1.291, 10.786], [-8.453, 1.723, 12.715], [-6.193, 2.803, 11.254], [-1.311, 1.278, 11.137], [-8.227, -0.389, 13.415], [-6.611, 2.468, 13.192], [-5.67, -0.117, 13.523], [-3.246, 2.743, 12.908], [-10.83, -0.864, 13.15], [-0.696, 4.675, 13.061], [-3.141, -0.07, 13.288], [-6.85, -1.21, 15.843], [-9.578, 2.297, 14.304], [-4.269, 1.242, 15.728], [-1.59, 0.238, 15.536], [-1.234, 2.957, 15.164], [-7.057, 1.54, 15.873], [-4.036, 3.96, 15.401], [-9.609, -0.352, 15.688], [-2.788, -0.961, 17.792], [-3.103, 1.813, 18.33], [-0.124, 1.221, 17.66], [0.096, 4.023, 17.502], [-5.858, 2.704, 18.258], [-5.59, -0.076, 18.265], [-8.484, 0.248, 18.222], [-8.853, -2.576, 17.456], [-1.016, 3.125, 20.03], [-1.442, 0.301, 20.272], [-9.836, 2.67, 20.08], [-9.586, -0.187, 20.702], [-4.224, 1.23, 20.804], [-3.904, 4.014, 20.237], [-6.688, -1.249, 20.839], [-7.12, 1.563, 20.57]]}}, {"contact_face": "(111)", "contact_strains_percent": [3.4, 3.4], "area_angstrom2": 63.6, "formula": "Au18O72Sc23Zn63", "electron_barrier_eV": -0.55, "hole_barrier_eV": 3.05, "interface_energy_J_per_m2": -3.6, "rough_electron_barrier_at_the_opposite_face_eV": -0.26, "depth_of_the_deepest_atom_whose_bonding_differs_from_the_bulks_angstrom": 7.8, "k_mesh": [4, 4, 1], "largest_force_eV_per_angstrom": 0.101, "relaxation_settled": true, "thickest_mixed_layer_angstrom": 2.8, "contact_atoms": 41, "contact_atoms_over_3.6_angstrom_from_the_semiconductors": 15, "structure_from_the_learned_potential": {"lattice_angstrom": [[-1.619, 8.415, 0.0], [-6.478, -5.61, 0.0], [1.964, 1.873, 38.404]], "species": ["Au", "Au", "Au", "Au", "Sc", "Zn", "Au", "Au", "Sc", "O", "Sc", "O", "Sc", "Sc", "O", "Sc", "O", "O", "O", "O", "O", "O", "Zn", "Zn", "Zn", "Zn", "Zn", "Zn", "O", "O", "O", "O", "O", "O", "O", "Zn", "Zn", "Zn", "Zn", "Zn", "Zn", "Zn", "O", "O", "O", "O", "O", "O", "O", "Zn", "Zn", "Zn", "Zn", "Zn", "Zn", "Zn", "O", "O", "O", "O", "O", "O", "O", "Zn", "Zn", "Zn", "Zn", "Zn", "Zn", "Zn", "O", "O", "O", "O", "O", "O", "O", "Zn", "Zn", "Zn", "Zn", "Zn", "Zn", "Zn", "O", "O", "O", "O", "O", "O", "O", "Zn", "Zn", "Zn", "Zn", "Zn", "Zn", "Zn", "O", "O", "O", "O", "O", "O", "O", "Zn", "Zn", "Zn", "Zn", "Zn", "Zn", "Zn", "Zn", "Zn", "Zn", "Zn", "Zn", "Zn", "Zn", "O", "O", "O", "O", "O", "O", "O", "Zn", "Zn", "Zn", "Zn", "Zn", "Zn", "O", "Zn", "O", "O", "O", "O", "O", "O", "Sc", "Sc", "Sc", "O", "Sc", "O", "O", "O", "O", "O", "O", "Sc", "Sc", "Sc", "Sc", "Au", "Au", "Au", "Au", "Au", "Au", "Sc", "Sc", "Sc", "Au", "Au", "Au", "Sc", "Sc", "Sc", "Au", "Au", "Au", "Sc", "Sc", "Sc"], "cartesian_positions_angstrom": [[-5.278, -2.09, -15.641], [-0.723, -0.93, -15.27], [-3.361, 2.666, -15.416], [-5.826, 0.913, -15.17], [-0.767, 1.81, -14.256], [-6.786, 2.655, -13.567], [-2.97, 4.999, -13.723], [-3.882, -0.364, -13.689], [-4.349, -2.974, -12.952], [-6.35, -2.529, -12.788], [-6.659, -0.557, -12.865], [-1.62, 1.219, -12.543], [-3.249, 2.488, -12.348], [-1.62, -0.821, -12.16], [-4.7, -2.983, -10.911], [-6.701, -3.716, -10.862], [-1.73, 8.266, -10.761], [-6.474, -0.104, -10.903], [-4.702, 2.677, -10.864], [-3.276, 5.886, -10.726], [-1.978, 2.944, -10.69], [-3.044, -0.069, -10.569], [-6.445, 1.847, -10.296], [-4.7, 4.59, -10.152], [-4.746, -1.022, -10.248], [-1.731, 4.811, -10.121], [-3.301, 1.699, -9.768], [-1.577, -0.954, -9.555], [-6.529, -3.736, -8.512], [-6.473, 1.879, -8.302], [-4.848, 4.653, -8.206], [-4.873, -0.952, -8.27], [-1.636, 4.695, -8.177], [-3.256, 1.836, -7.907], [-1.609, -0.937, -7.717], [-4.93, -2.849, -7.655], [-6.476, 0.024, -7.564], [-6.387, -5.493, -7.53], [-1.538, 2.799, -7.552], [-4.927, 2.813, -7.462], [-3.254, 5.505, -7.378], [-3.361, -0.069, -7.342], [-4.878, -2.806, -5.669], [-6.477, 0.002, -5.6], [-3.266, -0.005, -5.423], [-4.874, 2.818, -5.522], [0.045, 0.034, -5.571], [-1.59, 2.807, -5.589], [-3.244, 5.583, -5.453], [-6.464, -3.726, -4.888], [-1.596, 4.66, -4.888], [-4.897, -0.97, -4.886], [-6.478, 1.852, -4.884], [-1.583, -0.92, -4.91], [-3.226, 1.9, -4.899], [-4.91, 4.69, -4.884], [-6.478, -3.74, -2.929], [-1.619, 4.675, -2.929], [-4.858, -0.935, -2.929], [-6.478, 1.87, -2.929], [-1.619, -0.935, -2.929], [-3.239, 1.87, -2.929], [-4.858, 4.675, -2.929], [-4.858, -2.805, -2.296], [-6.478, 0.0, -2.296], [-3.239, 0.0, -2.296], [-4.858, 2.805, -2.296], [0.0, 0.0, -2.296], [-1.619, 2.805, -2.296], [-3.239, 5.61, -2.296], [-4.858, -2.805, -0.316], [-6.478, 0.0, -0.316], [-3.239, 0.0, -0.316], [-4.858, 2.805, -0.316], [0.0, 0.0, -0.316], [-1.619, 2.805, -0.316], [-3.239, 5.61, -0.316], [-6.478, -3.74, 0.316], [-1.619, 4.675, 0.316], [-4.858, -0.935, 0.316], [-6.478, 1.87, 0.316], [-1.619, -0.935, 0.316], [-3.239, 1.87, 0.316], [-4.858, 4.675, 0.316], [-6.478, -3.74, 2.296], [-1.619, 4.675, 2.296], [-4.858, -0.935, 2.296], [-6.478, 1.87, 2.296], [-1.619, -0.935, 2.296], [-3.239, 1.87, 2.296], [-4.858, 4.675, 2.296], [-4.858, -2.805, 2.929], [-6.478, 0.0, 2.929], [-3.239, 0.0, 2.929], [-4.858, 2.805, 2.929], [0.0, 0.0, 2.929], [-1.619, 2.805, 2.929], [-3.239, 5.61, 2.929], [-4.848, -2.732, 4.914], [-6.507, 0.009, 4.88], [-3.22, -0.004, 4.917], [-4.903, 2.847, 4.898], [-0.007, 0.01, 4.908], [-1.631, 2.701, 5.774], [-3.22, 5.561, 4.894], [-6.376, -3.756, 5.409], [-1.608, 4.772, 5.698], [-4.899, -0.857, 5.706], [-6.494, 1.879, 5.723], [-1.604, -0.985, 5.677], [-3.36, 1.851, 5.401], [-4.851, 4.734, 5.76], [-1.666, 1.916, 7.812], [-6.464, -0.962, 7.954], [-4.732, -3.87, 7.941], [-3.28, -1.072, 7.863], [-0.156, -1.204, 7.895], [-3.54, 4.605, 8.036], [-5.127, 1.74, 8.052], [-4.906, -1.988, 8.71], [-6.528, -4.719, 8.397], [-3.274, 0.924, 8.458], [-1.756, 3.747, 8.566], [-6.675, 0.789, 8.906], [-4.968, 3.52, 8.975], [-1.794, -1.983, 8.89], [-4.787, -1.833, 10.609], [-6.479, -4.82, 10.317], [-3.121, 0.915, 10.384], [-1.793, 3.714, 10.484], [-6.664, 0.719, 10.824], [-5.055, 3.556, 10.893], [-4.878, 1.595, 11.258], [-1.9, -2.026, 10.81], [-5.037, -3.752, 11.359], [-1.489, 1.829, 11.281], [-6.59, -1.212, 11.4], [-0.192, -0.968, 11.276], [-3.35, -0.754, 11.418], [-3.341, 4.434, 11.507], [-6.53, -2.963, 12.54], [-4.406, 0.754, 12.984], [-0.68, -0.692, 13.181], [-1.855, -2.276, 13.638], [-3.228, 4.154, 13.551], [-6.765, 1.186, 13.656], [-4.488, 2.672, 13.887], [-5.027, -1.086, 13.892], [-2.5, 0.381, 14.0], [-1.367, 3.418, 14.05], [-6.27, -4.571, 14.0], [-3.245, -1.381, 14.805], [-6.756, -0.525, 14.729], [-6.237, 2.784, 14.86], [-1.33, 1.457, 15.418], [-2.313, 6.813, 16.121], [-4.64, 5.119, 16.752], [-5.964, 0.743, 16.995], [-3.081, -0.077, 17.363], [-8.182, -1.399, 17.24], [-6.967, 3.706, 17.489], [-8.74, 1.917, 18.635], [-4.022, 2.599, 17.798], [-5.411, -1.956, 18.021], [-6.165, 1.046, 19.728], [-7.776, -3.718, 19.012], [-4.384, 5.718, 19.557], [-3.448, 0.022, 20.099], [-6.535, 3.823, 20.309], [-8.14, -0.991, 20.117], [-8.656, 1.819, 21.471], [-3.851, 2.851, 20.469], [-5.5, -1.833, 20.963], [-5.961, 1.002, 22.38], [-7.706, -3.776, 22.004], [-4.23, 5.489, 22.292]]}, "structure_relaxed_in_r2scan": {"lattice_angstrom": [[-1.619, 8.415, 0.0], [-6.478, -5.61, 0.0], [1.973, 1.853, 38.401]], "species": ["Au", "Au", "Au", "Au", "Sc", "Zn", "Au", "Au", "Sc", "O", "Sc", "O", "Sc", "Sc", "O", "Sc", "O", "O", "O", "O", "O", "O", "Zn", "Zn", "Zn", "Zn", "Zn", "Zn", "O", "O", "O", "O", "O", "O", "O", "Zn", "Zn", "Zn", "Zn", "Zn", "Zn", "Zn", "O", "O", "O", "O", "O", "O", "O", "Zn", "Zn", "Zn", "Zn", "Zn", "Zn", "Zn", "O", "O", "O", "O", "O", "O", "O", "Zn", "Zn", "Zn", "Zn", "Zn", "Zn", "Zn", "O", "O", "O", "O", "O", "O", "O", "Zn", "Zn", "Zn", "Zn", "Zn", "Zn", "Zn", "O", "O", "O", "O", "O", "O", "O", "Zn", "Zn", "Zn", "Zn", "Zn", "Zn", "Zn", "O", "O", "O", "O", "O", "O", "O", "Zn", "Zn", "Zn", "Zn", "Zn", "Zn", "Zn", "Zn", "Zn", "Zn", "Zn", "Zn", "Zn", "Zn", "O", "O", "O", "O", "O", "O", "O", "Zn", "Zn", "Zn", "Zn", "Zn", "Zn", "O", "Zn", "O", "O", "O", "O", "O", "O", "Sc", "Sc", "Sc", "O", "Sc", "O", "O", "O", "O", "O", "O", "Sc", "Sc", "Sc", "Sc", "Au", "Au", "Au", "Au", "Au", "Au", "Sc", "Sc", "Sc", "Au", "Au", "Au", "Sc", "Sc", "Sc", "Au", "Au", "Au", "Sc", "Sc", "Sc"], "cartesian_positions_angstrom": [[-5.282, -2.075, -15.629], [-0.766, -0.949, -15.223], [-3.401, 2.684, -15.374], [-5.871, 0.868, -15.202], [-0.762, 1.829, -14.278], [-6.77, 2.672, -13.649], [-2.978, 5.004, -13.675], [-3.925, -0.332, -13.675], [-4.331, -2.949, -12.944], [-6.327, -2.54, -12.806], [-6.666, -0.581, -12.865], [-1.578, 1.229, -12.544], [-3.252, 2.468, -12.361], [-1.661, -0.789, -12.169], [-4.703, -2.973, -10.911], [-6.699, -3.722, -10.888], [-1.726, 8.252, -10.772], [-6.467, -0.109, -10.907], [-4.701, 2.669, -10.856], [-3.286, 5.877, -10.712], [-1.973, 2.942, -10.695], [-3.016, -0.067, -10.551], [-6.442, 1.849, -10.309], [-4.705, 4.584, -10.158], [-4.726, -1.005, -10.27], [-1.734, 4.812, -10.134], [-3.295, 1.705, -9.771], [-1.546, -0.963, -9.559], [-6.528, -3.74, -8.521], [-6.474, 1.877, -8.303], [-4.846, 4.649, -8.204], [-4.867, -0.952, -8.279], [-1.635, 4.692, -8.18], [-3.256, 1.836, -7.905], [-1.6, -0.941, -7.718], [-4.93, -2.847, -7.672], [-6.473, 0.018, -7.577], [-6.384, -5.489, -7.531], [-1.534, 2.796, -7.56], [-4.926, 2.81, -7.468], [-3.251, 5.503, -7.384], [-3.349, -0.072, -7.354], [-4.875, -2.804, -5.671], [-6.474, 0.003, -5.603], [-3.265, -0.008, -5.424], [-4.873, 2.817, -5.521], [0.047, 0.034, -5.564], [-1.588, 2.805, -5.585], [-3.242, 5.58, -5.45], [-6.458, -3.724, -4.894], [-1.593, 4.661, -4.896], [-4.894, -0.969, -4.894], [-6.475, 1.852, -4.891], [-1.583, -0.921, -4.917], [-3.225, 1.898, -4.908], [-4.909, 4.69, -4.892], [-6.478, -3.74, -2.929], [-1.619, 4.675, -2.929], [-4.858, -0.935, -2.929], [-6.478, 1.87, -2.929], [-1.619, -0.935, -2.929], [-3.239, 1.87, -2.929], [-4.858, 4.675, -2.929], [-4.858, -2.805, -2.296], [-6.478, 0.0, -2.296], [-3.239, 0.0, -2.296], [-4.858, 2.805, -2.296], [0.0, 0.0, -2.296], [-1.619, 2.805, -2.296], [-3.239, 5.61, -2.296], [-4.858, -2.805, -0.316], [-6.478, 0.0, -0.316], [-3.239, 0.0, -0.316], [-4.858, 2.805, -0.316], [0.0, 0.0, -0.316], [-1.619, 2.805, -0.316], [-3.239, 5.61, -0.316], [-6.478, -3.74, 0.316], [-1.619, 4.675, 0.316], [-4.858, -0.935, 0.316], [-6.478, 1.87, 0.316], [-1.619, -0.935, 0.316], [-3.239, 1.87, 0.316], [-4.858, 4.675, 0.316], [-6.478, -3.74, 2.296], [-1.619, 4.675, 2.296], [-4.858, -0.935, 2.296], [-6.478, 1.87, 2.296], [-1.619, -0.935, 2.296], [-3.239, 1.87, 2.296], [-4.858, 4.675, 2.296], [-4.858, -2.805, 2.929], [-6.478, 0.0, 2.929], [-3.239, 0.0, 2.929], [-4.858, 2.805, 2.929], [0.0, 0.0, 2.929], [-1.619, 2.805, 2.929], [-3.239, 5.61, 2.929], [-4.841, -2.77, 4.894], [-6.51, -0.027, 4.883], [-3.234, -0.02, 4.882], [-4.923, 2.822, 4.904], [-0.017, -0.005, 4.885], [-1.649, 2.672, 5.741], [-3.237, 5.543, 4.901], [-6.377, -3.778, 5.387], [-1.622, 4.683, 5.528], [-4.882, -0.902, 5.749], [-6.534, 1.836, 5.744], [-1.624, -0.974, 5.741], [-3.389, 1.812, 5.39], [-4.864, 4.699, 5.778], [-1.654, 1.953, 7.834], [-6.362, -0.96, 7.986], [-4.69, -3.816, 7.997], [-3.251, -1.036, 7.873], [-0.176, -1.153, 7.919], [-3.577, 4.633, 8.077], [-5.157, 1.749, 8.091], [-4.85, -1.979, 8.807], [-6.506, -4.659, 8.43], [-3.276, 0.987, 8.481], [-1.74, 3.8, 8.527], [-6.699, 0.78, 8.917], [-4.973, 3.506, 9.018], [-1.783, -1.982, 8.944], [-4.781, -1.81, 10.686], [-6.473, -4.793, 10.338], [-3.144, 0.929, 10.392], [-1.787, 3.747, 10.452], [-6.666, 0.732, 10.843], [-5.058, 3.557, 10.94], [-4.89, 1.589, 11.287], [-1.89, -2.004, 10.863], [-5.044, -3.744, 11.417], [-1.5, 1.861, 11.273], [-6.607, -1.201, 11.433], [-0.18, -0.93, 11.307], [-3.351, -0.72, 11.456], [-3.327, 4.434, 11.517], [-6.569, -2.96, 12.553], [-4.355, 0.757, 13.02], [-0.606, -0.7, 13.236], [-1.828, -2.254, 13.596], [-3.228, 4.165, 13.569], [-6.811, 1.212, 13.722], [-4.475, 2.666, 13.866], [-5.006, -1.033, 13.927], [-2.476, 0.412, 14.024], [-1.369, 3.419, 14.08], [-6.262, -4.548, 14.047], [-3.213, -1.388, 14.804], [-6.745, -0.512, 14.757], [-6.19, 2.837, 14.889], [-1.356, 1.481, 15.39], [-2.328, 6.798, 16.138], [-4.603, 5.021, 16.63], [-5.979, 0.747, 17.009], [-3.092, -0.119, 17.377], [-8.187, -1.373, 17.249], [-6.934, 3.731, 17.513], [-8.716, 1.953, 18.628], [-3.988, 2.547, 17.793], [-5.399, -1.927, 18.07], [-6.169, 1.028, 19.735], [-7.757, -3.686, 18.956], [-4.378, 5.708, 19.447], [-3.424, 0.032, 20.121], [-6.535, 3.805, 20.339], [-8.132, -0.995, 20.115], [-8.664, 1.851, 21.443], [-3.842, 2.858, 20.443], [-5.476, -1.841, 20.976], [-6.008, 0.97, 22.365], [-7.708, -3.748, 22.003], [-4.225, 5.508, 22.205]]}}], "notes_on_the_results": {"notes": ["in cells 1 and 2 one or more of the contact's atoms have at least four O neighbours, as in their oxide, which the mixed layer's thickness can miss; the barrier is that of this reacted interface", "in cell 2 the two interfaces together hold much more O than the semiconductor's formula gives, as the search could add and remove atoms; a real contact with less O to draw on could have another barrier", "at electron barriers under 0.37 eV the Fermi level is inside r²SCAN's own conduction band, whose electrons may hold the barrier up", "in all of its cells the two crystals have mixed, so the interface isn't abrupt: the barrier there is that of the mixed layer found, and not of the contact's own crystal and face, and the interface energy includes the heat of that reaction, as far as this thin cell and short search let it go", "the search could add or remove atoms at the chemical potentials given, as if from a reservoir, and the interface energy includes what that gained; had the two crystals been their only source, with pure elements left over, the same cells would give −1.34 J/m², or less if those elements reacted in turn"]}, "run_times": ["structure search with the learned potential PET-MAD, 2 runs (173 to 176 atoms): 761 to 906 s each on 16 vCPUs (AMD EPYC).", "r²SCAN relaxation in our DFT code, 2 runs (173 to 176 atoms): 197 to 387 s each on 16 vCPUs (AMD EPYC, Intel Xeon).", "r²SCAN single point in our DFT code (173 atoms): 809 s on 16 vCPUs (AMD EPYC).", "r²SCAN single point in our DFT code (176 atoms): 349 s on 16 vCPUs (Intel Xeon)."]}